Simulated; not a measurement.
{"formula": "NaNdO2", "space_group": "I4_1/amd", "property": "lattice thermal conductivity", "of": {"temperature_K": 300}, "method": {"name": "the phonons' Boltzmann equation with three-phonon, four-phonon and isotope scattering, and wave-like tunnelling between branches, on forces from r²SCAN", "program": "Our DFT code, phono3py 4.13 and FourPhonon 1.3, with our own scripts for the force constants", "known_error": "In our test of r²SCAN near 300 K on 44 crystals that are bonded in three dimensions, it lay typically 13% above single crystals' measured values and 50% above polycrystals', and one in ten was off by a factor of 2."}, "notes": ["The crystal is taken as perfectly ordered, and any mixing of its elements on one kind of site, as in a solid solution, would usually lower the conductivity, and greatly if their masses differ widely.", "The conductivity is a mean over directions, for the perfect lattice as it is at 0 K, whether or not that survives to this temperature.", "The force constants were fitted to the forces in 90 randomly displaced supercells, with Born charges found by perturbation theory in our DFT code with r²SCAN.", "The strongest bonds set the cubic forces' share, which says little of a loosely held atom.", "The carriers' medians are weighted by the heat that each mode carries, and that of the free path needn't be the product of the other two. These medians follow whichever modes still carry the heat, so more scattering can raise them.", "Branches are counted from the lowest at each wavevector.", "The phonons' mesh has 1,210 wavevectors, and a listed mode's share of the heat is that of all its equivalent wavevectors together. The modes nearest Γ also stand for the longer waves that the mesh misses, so their shares, and those of the lowest frequencies, depend on the mesh. The four-phonon rates are sampled at random, so the lifetime and share of a mode that is scattered mostly that way can be far off.", "Tunnelling between branches is in the conductivity, and is left out of the shares of the heat and of the medians.", "The 4f levels of Nd, which scatter phonons and hold heat in a real crystal, are left out.", "Wavevectors q are in the reciprocal axes of the conventional cell.", "Our tests of these vibrations against measurement had no crystal with a partly filled 4f shell in the core.", "The remaining notes are on the crystal's structure and ground state.", "Nd is calculated as trivalent, with its 4f electrons held in the core, so their moment and levels are left out. Its PAW file is pslibrary's, regenerated with an added f projector that was set by agreement with VASP.", "The gap in r²SCAN is usually too narrow, but the 4f levels that are left out, above all Pr's and Tb's, can really lie inside a wide gap, and make the real one narrower still."], "caution": "The crystal's structure or ground state is in some doubt; see the notes after the results.", "values": {"conductivity_W_per_m_K": 5.8, "conductivity_by_axis_W_per_m_K": {"a": 6.1, "b": 6.1, "c": 5.3}, "isotopically_pure_conductivity_W_per_m_K": 5.8, "conductivity_in_100_nm_grains_W_per_m_K": 3.6, "conductivity_by_axis_within_one_100_nm_grain_W_per_m_K": {"a": 3.6, "b": 3.6, "c": 3.7}, "frequency_below_which_heat_is_carried_in_100_nm_grains_cm-1": {"50%": 88, "90%": 287}, "percent_of_heat_by_the_lowest_three_branches_in_100_nm_grains": 55, "lattice_thermal_diffusivity_mm2_per_s": 2.5, "isochoric_heat_capacity_MJ_per_m3_K": 2.32, "heat_carriers": {"median_free_path_nm": 40, "median_speed_km_per_s": 2.8, "median_lifetime_ps": 12, "percent_of_heat_capacity_that_carries_half_the_heat": 0.63}, "frequency_below_which_heat_is_carried_cm-1": {"50%": 55, "90%": 219}, "percent_of_heat_by_frequency_cm-1": {"0 to 50": 47, "50 to 100": 25, "100 to 150": 13, "150 to 200": 3, "200 to 250": 4, "250 to 300": 2, "300 to 350": 3, "over 350": 3}, "percent_of_heat_by_branch": {"1": 14, "2": 44, "3": 13, "4": 4, "5": 4, "6": 2, "7 to 24": 18}, "modes_that_carry_the_most_heat": [{"branch": 2, "at": "q = (1/11, 0, 0)", "equivalent_wavevectors": 4, "frequency_cm-1": 22, "speed_km_per_s": 3.3, "lifetime_ps": 300, "percent_of_heat": 12.8}, {"branch": 2, "at": "q = (1/11, 0, 1/5)", "equivalent_wavevectors": 8, "frequency_cm-1": 29, "speed_km_per_s": 3.2, "lifetime_ps": 75, "percent_of_heat": 4.9}, {"branch": 1, "at": "q = (1/11, 0, 0)", "equivalent_wavevectors": 4, "frequency_cm-1": 19, "speed_km_per_s": 3.0, "lifetime_ps": 81, "percent_of_heat": 2.9}, {"branch": 2, "at": "q = (2/11, 0, 1/5)", "equivalent_wavevectors": 8, "frequency_cm-1": 46, "speed_km_per_s": 3.0, "lifetime_ps": 64, "percent_of_heat": 2.9}, {"branch": 2, "at": "q = (1/11, 1/11, 0)", "equivalent_wavevectors": 4, "frequency_cm-1": 27, "speed_km_per_s": 3.0, "lifetime_ps": 73, "percent_of_heat": 2.2}, {"branch": 3, "at": "q = (1/11, 0, 1/5)", "equivalent_wavevectors": 8, "frequency_cm-1": 48, "speed_km_per_s": 5.3, "lifetime_ps": 12, "percent_of_heat": 2.2}, {"branch": 2, "at": "q = (2/11, 0, 0)", "equivalent_wavevectors": 4, "frequency_cm-1": 42, "speed_km_per_s": 3.0, "lifetime_ps": 84, "percent_of_heat": 2.0}, {"branch": 2, "at": "q = (0, 0, 1/5)", "equivalent_wavevectors": 2, "frequency_cm-1": 19, "speed_km_per_s": 3.0, "lifetime_ps": 120, "percent_of_heat": 1.9}], "heat_capacity_weighted_anharmonic_linewidth_percent_of_frequency": 3.0, "cubic_forces_at_classical_thermal_displacements_percent_of_harmonic": 17, "four_phonon_percent_of_heat_carrying_phonons_scattering": 21, "tunnelling_percent_of_conductivity": 6}, "structure": {"origin_choice": 2, "cell": {"a": 4.748, "c": 10.958}, "sites": [["Na", "4a", 0, 0.75, 0.125], ["Nd", "4b", 0, 0.25, 0.375], ["O", "8e", 0, 0.25, 0.1552]], "relaxed_in": "r²SCAN", "starting_structure": "a calculated one from the Materials Project"}, "ground_state": {"method": "r²SCAN", "program": "our DFT code", "energy_above_hull_meV_per_atom": 0, "magnetic_order_without_4f_moments": "none"}, "notes_on_the_results": {"notes": ["The conductivity would be 40% higher without four-phonon scattering, and unchanged in the relaxation-time approximation.", "Our own correction for the longest sound waves, which phono3py's mesh samples poorly, gives 13% of the conductivity.", "The grains' walls are taken to scatter every phonon. The conductivity in grains includes 0.35 W/(m K) of tunnelling, which was calculated again with the walls' scattering added to the modes' widths. The values by axis within one grain include tunnelling.", "Tunnelling isn't calculated again for the mean values without four-phonon scattering and with one isotope of each element, but is held at 0.35 W/(m K).", "By the fitted force constants, the lowest optical mode at Γ is 78 cm⁻¹, moving the atoms mostly along c, with 87% of its kinetic energy on Na; and the lowest mode of the waves that double the cell, at q = (1/2, 0, 1/2), is 61 cm⁻¹, moving the atoms mostly along c, with 58% of its kinetic energy on Nd and 33% on Na. A mode can be low because its atoms are heavy, so these shares needn't show which atom is held most loosely.", "A separate calculation of its harmonic spectrum, by frozen waves, found no imaginary mode at its own wavevectors.", "The remaining notes are on the crystal's structure and ground state.", "Learned potentials relaxed some other structures of this formula and put them higher, and DFT didn't calculate them, so one may still be lower."]}, "run_times": {"this_property": ["Drawing of randomly displaced supercells: 1 s on 4 vCPUs (Intel Xeon).", "Our DFT code, r²SCAN single point, 92 runs: from 7 s (32 atoms, 4 k-points) to 28 s (40 atoms, 2×2×2 k-mesh) on 4 vCPUs (AMD EPYC), summing to 26 min.", "Our DFT code, r²SCAN single point, 2 runs (40 atoms, 12 k-points): 11 to 12 s each on 16 vCPUs (AMD EPYC).", "Our DFT code, r²SCAN DFPT permittivity and Born charges with their ground state (8 atoms, 75 k-points, 144-point k-mesh for the field's response in a reduced basis, 384-point k-mesh for the sum of the electric susceptibility): 2.2 min on 4 vCPUs (AMD EPYC).", "phono3py and FourPhonon, phonon Boltzmann transport with three-phonon scattering and randomly sampled four-phonon processes, after a fit of force constants to given forces (8 atoms, 1,210 three-phonon q-points): 2.7 min on 16 vCPUs (Intel Xeon).", "Together these used 2.7 vCPU-hours."]}}